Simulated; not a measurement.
{"formula": "HfIn", "space_group": "P4/mmm", "property": "optical response and colour of a metal", "method": {"name": "r²SCAN", "program": "dft", "known_error": "In our tests on 21 metals, its reflectance near 633 nm missed the measured one by 4 percentage points in the median, but by 19 to 28 in copper, TiN and AuAl₂, and in an earlier test by 38 in VN."}, "notes": ["The spectrum is that of independent particles, without local fields or spin–orbit coupling. The free electrons' damping isn't calculated, but taken as 0.1 eV. The transitions between bands are smeared by 0.1 eV, and their lifetimes, which would smooth peaks and dips, are left out.", "A reflectance is a flat surface's at normal incidence, and the colour is that of its mirror reflection in daylight. They and ε are means over polarisations. The film is free-standing and has that mean ε, and the sunlight is AM1.5G. The sphere is far smaller than the wavelength, and a value for a range is a mean over photon energy.", "The lowest plasmon is taken as the first energy at which ε₁ rises through zero with an ε₂ under 2, or under 5 if that zero is sharp. The strongest peak of energy loss can lie far higher. Over 8 eV ε₁ often grazes zero, so the plasmon can be many eV wide, and another zero could have counted. Its energy hasn't been tested against measurement."], "caution": "The crystal's structure or ground state is in some doubt; see the notes after the results.", "values": {"unscreened_plasma_energy_of_free_electrons_eV": 5.42, "least_unscreened_plasma_energy_over_polarisations_eV": 4.44, "polarisation_of_plasmon_and_onset": "across c", "lowest_plasmon_eV": 14.17, "interband_onset_eV": null, "reflectance_percent": {"450 nm": 45, "550 nm": 48, "633 nm": 49, "650 nm": 49}, "permittivity_at_633_nm": {"ε1": 4.5, "ε2": 18}, "interband_ε2": {"0.5 eV": 23, "0.75 eV": 18, "1 eV": 11, "1.25 eV": 12, "1.5 eV": 17, "2 eV": 18, "3 eV": 16, "5 eV": 12}, "colour_CIELAB": {"L*": 75, "a*": 0, "b*": 3, "C*": 3}, "sunlight_absorbed_by_an_opaque_piece_percent": 46, "daylight_through_a_10_nm_film_percent": 26, "width_of_hyperbolic_range_eV": 0.0, "absorption_of_a_small_sphere_in_water_um2_per_um3": {"400 to 700 nm": 14, "700 to 1350 nm": 7.0}, "mean_interband_ε2_from_800_to_2500_nm": 16}, "structure": {"cell": {"a": 3.1, "c": 4.442}, "sites": [["Hf", "1a", 0, 0, 0], ["In", "1d", 0.5, 0.5, 0.5]], "relaxed_in": "r²SCAN", "starting_structure": "a calculated one, made by putting other elements into a structure from the Materials Project or the Crystallography Open Database and relaxing it with the learned potential PET-OMat"}, "ground_state": {"method": "r²SCAN", "program": "dft", "energy_above_hull_meV_per_atom": 0, "magnetic_order": "none"}, "notes_on_the_results": {"notes": ["The free electrons' plasma energy is 5.42 eV (5.9 across c and 4.4 along c). The plasmon is given for light polarised across c, where the crystal conducts best. That polarisation's ε₁ first rises through zero at 1.34 eV, but with an ε₂ of 14 that is too damped to count as a plasmon. The lowest zero that is sharp, or has little loss, is the plasmon at 14.17 eV.", "Up to 8 eV, the mean ε₂ of the transitions between bands has local peaks of 24 at 0.6 eV and 19 at 1.7 eV. For light polarised across c, the ε₂ of the transitions between bands is already over 1 at 0.3 eV, the lowest energy that is looked at, so no onset is given. A clear window, in which it stays under 1 just above the plasmon, is looked for only where the plasmon lies under 5 eV.", "At 633 nm, depending on the polarisation, it reflects 48% across c and 50% along c, a contrast of 2 points.", "Between 0.5 and 5 eV, a small sphere of it in water absorbs with its most prominent peak at 1.25 eV, where its cross-section for each volume is 8.5 μm² per μm³ and ε is −3.6 + 13i for the polarisation that absorbs most. By 5 eV that cross-section has risen further, to 43. The sphere's plasmon needs ε₁ near −3.5 and a small ε₂.", "From 4.07 eV to 5.39 eV, ε₁ is negative for one polarisation and positive for another, and that is the widest of several such stretches. But to count as hyperbolic it has to be larger in size than ε₂ in both, and no such range is 0.05 eV wide. Within that stretch it comes nearest at 4.88 eV, where ε is −3.1 + 13i across c and 1.4 + 9.8i along c.", "The remaining notes are on the crystal's structure and ground state.", "Learned potentials relaxed some other structures of this formula and put them higher, and DFT didn't calculate them, so one may still be lower."]}, "run_times": {"this_property": ["r²SCAN single point with independent-particle optics (2 atoms, 1,372 k-points, 18 empty bands, k·p interpolation between the k-points): 1.7 min on 4 vCPUs (AMD EPYC)."]}}